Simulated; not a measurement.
{"formula": "Hf3Al", "space_group": "Pm-3m", "property": "optical response and colour of a metal", "method": {"name": "r²SCAN", "program": "dft", "known_error": "In our tests on 21 metals, its reflectance near 633 nm missed the measured one by 4 percentage points in the median, but by 19 to 28 in copper, TiN and AuAl₂, and in an earlier test by 38 in VN."}, "notes": ["The spectrum is that of independent particles, without local fields or spin–orbit coupling. The free electrons' damping isn't calculated, but taken as 0.1 eV. The transitions between bands are smeared by 0.1 eV, and their lifetimes, which would smooth peaks and dips, are left out.", "A reflectance is a flat surface's at normal incidence, and the colour is that of its mirror reflection in daylight. They and ε are means over polarisations. The film is free-standing and has that mean ε, and the sunlight is AM1.5G. The sphere is far smaller than the wavelength, and a value for a range is a mean over photon energy. The dip is the lowest clear local minimum from 390 to 750 nm, and its place is only rough.", "The lowest plasmon is taken as the first energy at which ε₁ rises through zero with an ε₂ under 2, or under 5 if that zero is sharp. The strongest peak of energy loss can lie far higher. Over 8 eV ε₁ often grazes zero, so the plasmon can be many eV wide, and another zero could have counted. Its energy hasn't been tested against measurement."], "caution": "The crystal's structure or ground state is in some doubt; see the notes after the results.", "structure": {"cell": {"a": 4.32}, "sites": [["Hf", "3c", 0, 0.5, 0.5], ["Al", "1a", 0, 0, 0]], "relaxed_in": "r²SCAN", "starting_structure": "a calculated one from the Open Quantum Materials Database"}, "values": {"unscreened_plasma_energy_of_free_electrons_eV": 3.63, "lowest_plasmon_eV": 16.87, "interband_onset_eV": null, "reflectance_percent": {"450 nm": 55, "550 nm": 62, "633 nm": 58, "650 nm": 56}, "permittivity_at_633_nm": {"ε1": 4.7, "ε2": 30}, "dip_in_reflectance": {"wavelength_nm": 670, "reflectance_percent": 55}, "interband_ε2": {"0.5 eV": 59, "0.75 eV": 57, "1 eV": 52, "1.25 eV": 44, "1.5 eV": 31, "2 eV": 32, "3 eV": 16, "5 eV": 6.9}, "colour_CIELAB": {"L*": 83, "a*": -3, "b*": 5, "C*": 6}, "sunlight_absorbed_by_an_opaque_piece_percent": 38, "daylight_through_a_10_nm_film_percent": 16, "absorption_of_a_small_sphere_in_water_um2_per_um3": {"400 to 700 nm": 13, "700 to 1350 nm": 4.1}, "mean_interband_ε2_from_800_to_2500_nm": 49}, "ground_state": {"method": "r²SCAN", "program": "dft", "energy_above_hull_meV_per_atom": 16, "magnetic_order": "none"}, "notes_on_the_results": {"notes": ["The mean ε₁ first rises through zero at 0.41 eV, but with an ε₂ of 71 that is too damped to count as a plasmon. The lowest zero that is sharp, or has little loss, is the plasmon at 16.87 eV.", "Up to 8 eV, the mean ε₂ of the transitions between bands has local peaks of 60 at 0.6 eV, 33 at 2.0 eV and 6.9 at 6.4 eV. It is already over 1 at 0.3 eV, the lowest energy that is looked at, so no onset is given. A clear window, in which it stays under 1 just above the plasmon, is looked for only where the plasmon lies under 5 eV.", "Between 0.5 and 5 eV, a small sphere of it in water absorbs with its most prominent peak at 3.40 eV, where its cross-section for each volume is 36 μm² per μm³ and ε is −2.3 + 10i. By 5 eV that cross-section has risen further, to 78. The sphere's plasmon needs ε₁ near −3.5 and a small ε₂.", "The remaining notes are on the crystal's structure and ground state.", "Learned potentials relaxed some other structures of this formula and put them higher, and DFT didn't calculate them, so one may still be lower."]}, "run_times": {"this_property": ["r²SCAN single point with independent-particle optics (4 atoms, 686 k-points, 80 bands, k·p interpolation between the k-points): 27 s on 4 vCPUs (AMD EPYC)."]}}